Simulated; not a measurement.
{"material": "amorphous Zr₇₁Sr₂₀Hf₉ oxide", "family": "amorphous high-κ oxides", "design": {"base": "Zr", "second": "Sr", "second_percent": 20, "third": "Hf", "third_percent": 9, "fourth": null, "fourth_percent": 0, "nitrogen": 0}, "nominal_atomic_percent": {"Hf": 3.21, "O": 64.29, "Sr": 7.14, "Zr": 25.36}, "method": "One cell of this glass, which learned potentials quenched from the melt and DFT then relaxed. One cell's values scatter about the glass's. Springs kept the hot anions from pairing. So fast a quench leaves more disorder than a real glass has, and the composition may really crystallise or unmix. VASP then calculated the cells in r²SCAN+rVV10 at one k-point, without spin. A cell counts as relaxed if no force is over 0.15 eV/Å. A learned potential proposes how the ions follow a strain or a field, and directions in which it slides are pinned. That can leave one cell's modulus a fifth too high. The moduli are Voigt's averages, an upper bound. Neighbours are counted within 1.32 times the cation's usual distance to its three nearest anions, and their means are over the cations. The mean bond length averages each kind of bond's median. The formation energy is from the elements' crystals and molecules, whose runs had their own cutoff and k-meshes, with no correction. The electrons' responses are plain r²SCAN's. The spectrum is of independent electrons on a finer mesh, with the empty bands raised by HSE06's shift. Tauc's line is fitted where α is 30,000 to 200,000 per cm, and no gap is given where it ends well below the cells' lowest transitions. The index is at 633 nm, from ε∞ in a finite field, with that spectrum's dispersion.", "check_against_measurements": {"summary": "Against measurements on dense films and bulk glasses of oxides and oxynitrides, this method's mean error, and its root-mean-square error in a change, were: density 1% low and 5% (45 cases); Young's modulus 18% low and 21% (29 cases); index 1% high and 3% (34 cases); dielectric constant κ 3% low and 37% (76 cases); Tauc gap 13% low and 23% (31 cases, and 1 with no value). Over amorphous materials of all sorts, they were 1% high and 2% for 50 bond lengths, and 1% high and 13% for 53 coordination numbers. No formation energy or thermal conductivity was compared.", "properties": {"density": {"bar": "met", "least_change_taken_as_resolved": "12%"}, "Young's modulus": {"bar": "missed, with an error in a change of 21% (23% among films), against a bar of 11% and 64% for predicting no change", "least_change_taken_as_resolved": "26%"}, "refractive index": {"bar": "missed, with an error in a change of 4.1% among films, against a bar of 3.5% and 19% for predicting no change", "least_change_taken_as_resolved": "7%"}, "dielectric constant κ": {"bar": "missed, with an error in a change of 37% (45% among films), against a bar of 15% and 90% for predicting no change", "least_change_taken_as_resolved": "57%"}, "Tauc gap": {"bar": "missed, with an error in a change of 23%, against a bar of 9% and 39% for predicting no change", "least_change_taken_as_resolved": "26%"}, "mean bond length": {"bar": "missed, with an error in a change of 2.7% among films, against a bar of 2% and 22% for predicting no change", "least_change_taken_as_resolved": "4%"}, "mean coordination number": {"bar": "missed, with an error in a change of 13% (15% among films), against a bar of 10% and 69% for predicting no change", "least_change_taken_as_resolved": "17%"}}}, "known_limit": "In the comparison with measurements, five of nine films with much La or Zr had a calculated κ of 1.6 to 1.8 times the measured one, though two of LaLuO₃ had a third too little. So a rise in κ that comes from adding either may not be real.", "atoms_in_the_cell": {"Hf": 4, "O": 65, "Sr": 7, "Zr": 25}, "density_g_per_cm3": 5.707, "youngs_modulus_gpa": 135.93, "mean_coordination": 6.5, "mean_bond_length_angstrom": 2.219, "formation_energy_ev_per_atom": -3.648, "static_dielectric_constant": 19.947, "refractive_index": 2.09, "tauc_gap_ev": 5.258, "bulk_modulus_gpa": 120.55, "shear_modulus_gpa": 51.8, "electronic_dielectric_constant": 4.226, "hse06_gap_between_levels_at_gamma_ev": 5.111, "failures": [], "structure_from_the_learned_potential": {"cubic_cell_side_angstrom": 11.064, "positions_angstrom": {"Hf": [[3.117, 10.942, 10.26], [5.012, 9.396, 4.405], [7.171, 2.389, 7.815], [5.883, 3.635, 2.353]], "O": [[9.908, 5.594, 6.196], [5.747, 2.433, 6.206], [1.28, 10.155, 9.813], [0.68, 4.625, 7.706], [4.984, 1.887, 3.257], [3.467, 10.073, 5.717], [0.315, 2.295, 9.774], [8.189, 6.268, 9.014], [7.922, 0.869, 6.535], [1.184, 9.683, 6.835], [5.787, 7.583, 2.951], [6.41, 2.641, 0.604], [5.771, 10.871, 5.705], [4.985, 4.713, 4.014], [4.018, 3.821, 1.617], [4.601, 5.609, 6.532], [8.229, 1.908, 9.451], [6.351, 7.935, 8.407], [1.308, 9.076, 4.339], [4.338, 10.087, 8.622], [5.86, 7.739, 10.917], [2.371, 3.974, 4.665], [9.87, 8.507, 10.255], [3.813, 7.531, 4.667], [3.607, 8.944, 10.967], [8.88, 3.18, 6.851], [3.266, 1.617, 5.916], [0.799, 7.098, 9.065], [3.098, 7.777, 7.845], [5.222, 10.885, 0.306], [5.681, 1.335, 8.729], [8.649, 5.812, 3.7], [0.697, 2.244, 6.581], [3.727, 9.396, 2.704], [7.292, 3.187, 3.957], [6.536, 4.099, 8.741], [10.074, 10.853, 8.141], [3.41, 1.795, 10.939], [2.777, 1.026, 8.445], [4.448, 6.028, 9.139], [2.153, 4.358, 9.797], [10.57, 10.385, 2.131], [7.522, 10.101, 9.557], [6.242, 8.248, 5.521], [8.41, 0.694, 3.765], [0.849, 5.493, 1.25], [3.224, 3.83, 7.525], [8.569, 8.486, 3.536], [1.432, 2.812, 1.719], [1.924, 0.688, 3.522], [10.708, 0.32, 5.23], [9.983, 3.546, 1.327], [9.455, 6.571, 1.255], [1.194, 8.086, 1.333], [2.256, 0.04, 1.091], [10.256, 3.7, 4.297], [6.259, 10.365, 3.099], [0.53, 5.9, 3.917], [6.882, 5.242, 1.617], [7.108, 5.606, 6.116], [7.596, 8.816, 1.121], [10.445, 5.207, 10.109], [9.821, 8.001, 7.44], [1.635, 6.376, 6.257], [8.266, 0.422, 0.889]], "Sr": [[10.635, 1.663, 3.015], [4.534, 3.737, 10.237], [7.633, 9.568, 7.022], [10.27, 7.751, 4.969], [8.212, 4.246, 10.76], [10.251, 0.293, 10.61], [2.765, 5.706, 2.821]], "Zr": [[8.461, 4.347, 5.208], [4.074, 3.59, 5.646], [3.127, 1.826, 1.878], [9.903, 1.206, 6.766], [0.659, 3.787, 0.07], [0.66, 4.569, 5.574], [4.469, 0.543, 7.216], [6.848, 0.857, 10.655], [8.522, 10.214, 2.496], [2.41, 8.246, 5.936], [4.493, 8.181, 9.335], [10.297, 5.113, 2.586], [0.194, 9.179, 8.462], [6.607, 1.198, 4.427], [1.716, 0.279, 5.424], [7.752, 8.276, 10.114], [6.268, 5.906, 7.983], [0.047, 7.082, 0.076], [5.215, 9.144, 1.312], [1.656, 2.695, 8.331], [5.548, 6.465, 4.911], [1.536, 9.725, 2.388], [7.67, 7.047, 2.309], [2.543, 5.774, 8.117], [10.133, 6.083, 8.186]]}}, "structure_relaxed_by_dft": {"cubic_cell_side_angstrom": 11.058, "positions_angstrom": {"Hf": [[3.114, 10.943, 10.256], [5.011, 9.397, 4.409], [7.169, 2.398, 7.812], [5.882, 3.627, 2.36]], "O": [[9.907, 5.595, 6.175], [5.746, 2.433, 6.211], [1.276, 10.157, 9.808], [0.68, 4.61, 7.69], [4.98, 1.881, 3.258], [3.465, 10.074, 5.726], [0.324, 2.282, 9.764], [8.185, 6.256, 9.018], [7.918, 0.887, 6.511], [1.172, 9.677, 6.823], [5.779, 7.584, 2.952], [6.399, 2.645, 0.598], [5.776, 10.857, 5.711], [4.993, 4.709, 4.011], [4.018, 3.823, 1.624], [4.588, 5.621, 6.528], [8.233, 1.907, 9.443], [6.352, 7.928, 8.402], [1.314, 9.054, 4.333], [4.349, 10.088, 8.633], [5.857, 7.733, 10.923], [2.376, 3.982, 4.662], [9.871, 8.506, 10.241], [3.824, 7.54, 4.672], [3.607, 8.944, 10.973], [8.88, 3.195, 6.861], [3.27, 1.625, 5.908], [0.794, 7.088, 9.061], [3.081, 7.79, 7.855], [5.204, 10.899, 0.316], [5.686, 1.333, 8.725], [8.632, 5.805, 3.696], [0.71, 2.225, 6.564], [3.73, 9.395, 2.713], [7.291, 3.177, 3.954], [6.534, 4.096, 8.745], [10.063, 10.837, 8.13], [3.385, 1.807, 10.921], [2.774, 1.012, 8.426], [4.441, 6.032, 9.137], [2.149, 4.363, 9.789], [10.568, 10.383, 2.122], [7.519, 10.097, 9.556], [6.25, 8.245, 5.527], [8.418, 0.697, 3.761], [0.851, 5.486, 1.247], [3.246, 3.827, 7.534], [8.56, 8.48, 3.532], [1.429, 2.81, 1.733], [1.917, 0.688, 3.53], [10.693, 0.308, 5.233], [9.976, 3.533, 1.323], [9.441, 6.553, 1.24], [1.189, 8.078, 1.334], [2.281, 0.035, 1.101], [10.253, 3.695, 4.286], [6.262, 10.361, 3.098], [0.527, 5.901, 3.904], [6.885, 5.231, 1.63], [7.092, 5.584, 6.117], [7.604, 8.804, 1.115], [10.446, 5.184, 10.1], [9.812, 7.987, 7.437], [1.631, 6.377, 6.252], [8.246, 0.424, 0.89]], "Sr": [[10.632, 1.661, 3.007], [4.531, 3.74, 10.238], [7.64, 9.569, 7.024], [10.268, 7.762, 4.963], [8.211, 4.238, 10.758], [10.211, 0.297, 10.579], [2.767, 5.72, 2.81]], "Zr": [[8.456, 4.35, 5.203], [4.081, 3.59, 5.643], [3.124, 1.817, 1.89], [9.896, 1.212, 6.766], [0.669, 3.772, 0.07], [0.661, 4.569, 5.559], [4.465, 0.545, 7.213], [6.827, 0.87, 10.646], [8.521, 10.214, 2.489], [2.409, 8.243, 5.942], [4.492, 8.183, 9.338], [10.286, 5.106, 2.578], [0.195, 9.168, 8.463], [6.615, 1.192, 4.432], [1.705, 0.29, 5.44], [7.752, 8.267, 10.106], [6.257, 5.902, 7.979], [0.046, 7.07, 0.069], [5.217, 9.152, 1.322], [1.662, 2.698, 8.321], [5.551, 6.468, 4.907], [1.534, 9.716, 2.391], [7.666, 7.047, 2.297], [2.54, 5.774, 8.113], [10.118, 6.062, 8.178]]}}, "run_times": ["melt and quench on the learned potential PET-MAD-S 1.6 (with VASP's single points, to correct its pressure), 6 runs (98 to 101 atoms): 7,107 to 9,900 s each on 4 vCPUs (AMD EPYC).", "r²SCAN+rVV10 relaxation in VASP, 6 runs (98 to 101 atoms): 303 to 739 s each on 16 vCPUs (AMD EPYC, Intel Xeon).", "r²SCAN response to a field in VASP, 4 runs (98 to 101 atoms): 1,187 to 2,457 s each on 16 vCPUs (AMD EPYC, Intel Xeon).", "r²SCAN+rVV10 force constants in VASP, 4 runs (98 to 101 atoms): 418 to 804 s each on 16 vCPUs (AMD EPYC, Intel Xeon).", "r²SCAN+rVV10 elastic constants in VASP, 6 runs (98 to 101 atoms): 769 to 1,696 s each on 16 vCPUs (AMD EPYC, Intel Xeon).", "HSE06 levels in VASP, 4 runs (98 to 101 atoms): 269 to 376 s each on 16 vCPUs (AMD EPYC).", "r²SCAN optical spectrum in VASP, 4 runs (98 to 101 atoms): 855 to 1,214 s each on 16 vCPUs (AMD EPYC)."]}